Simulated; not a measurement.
{"formula": "Tl2Zr(BO3)2", "space_group": "R-3m", "property": "spin–orbit splittings at the band edges", "method": {"name": "r²SCAN with spin–orbit coupling", "program": "dft", "known_error": "In our tests on 11 semiconductors with no atom heavier than tellurium, r²SCAN's split-off energies were typically 5% under the measured ones (in Carrier and Wei, arXiv:cond-mat/0403409), while its gaps are usually too narrow, and its spin splittings have had only one test against measurement (Sakano et al., arXiv:1205.3005)."}, "notes": ["The bands, and so the gap, were made self-consistent with spin–orbit coupling, with no atom moved.", "The crystal has an inversion, which with time reversal keeps every level twofold, so no band's spins are split.", "Coordinates of k are in the reciprocal axes of the conventional cell.", "The remaining notes are on the crystal's structure and ground state.", "The gap in r²SCAN+rVV10 is typically 20 to 30% too narrow, by our tests.", "With spin–orbit coupling a gap in r²SCAN+rVV10 is usually too narrow, so it needn't be nearer the real one than the gap without."], "caution": "The crystal's structure or ground state is in some doubt; see the notes after the results.", "values": {"r²SCAN_gap_without_the_coupling_eV": 4.02, "r²SCAN_gap_with_the_coupling_eV": 3.78, "valence_top_at": "Γ", "conduction_bottom_at": "near k = (0, 0.33, 1.19)", "valence_spin_splitting_meV": 0, "valence_spin_splitting_coefficient_α_eV_Å": 0, "conduction_spin_splitting_meV": 0, "conduction_spin_splitting_coefficient_α_eV_Å": 0}, "structure": {"cell": {"a": 5.31, "c": 18.854}, "sites": [["Tl", "6c", 0, 0, 0.211], ["Zr", "3a", 0, 0, 0], ["B", "6c", 0, 0, 0.3973], ["O", "18h", 0.1494, 0.8506, 0.6019]], "relaxed_in": "r²SCAN+rVV10", "starting_structure": "a calculated one, made by putting other elements into a structure from the Materials Project or the Crystallography Open Database and relaxing it with the learned potential PET-OMat"}, "ground_state": {"method": "r²SCAN+rVV10", "program": "dft", "energy_above_hull_meV_per_atom": 0, "magnetic_order": "none"}, "notes_on_the_results": {"notes": ["Without the coupling, neither edge is a threefold level that lies clear of the other bands, so no split-off energy is given.", "The remaining notes are on the crystal's structure and ground state.", "The crystal's strongest bonds, judged by their lengths, formed layers before its relaxation, and now form a three-dimensional network."]}, "run_times": {"this_property": ["r²SCAN single point, 2 runs (11 atoms): 7 s (108 k-points) and 7 s (245 k-points) on 4 vCPUs (Intel Xeon).", "r²SCAN single point with band energies, 2 runs (11 atoms, 108 k-points): 9 s (bands at 61 k-points) and 9 s (bands at 30 k-points) on 4 vCPUs (Intel Xeon).", "r²SCAN+SOC single point with band energies (11 atoms, 108 k-points, with a search for the band edges over many further k-points): 13 s on 16 vCPUs (AMD EPYC).", "Together these used 5.6 vCPU-minutes."]}}